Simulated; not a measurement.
{"formula": "Mg2Ga", "space_group": "Cmcm", "property": "Bader charges", "method": {"name": "r²SCAN, with Bader's analysis of the density", "program": "our DFT code", "known_error": "In our tests on over 100 crystals, our DFT code's and VASP's mean charges of an element differed by 0.01 e in the median, and by about 0.3 e at most, in perchlorates, where our DFT code's match a calculation with all the electrons."}, "notes": ["Sites are numbered by element in the order of the structure's list, and are given only where an element's atoms differ by 0.05 e or more.", "A Bader charge is not an oxidation state: in a salt it's usually smaller, and in an alloy it also counts how the atoms share the space.", "Our own script averages the atoms' charges, and gives any maximum of the density on a bond between two like atoms of a non-metal or metalloid to those atoms.", "Electrons between the atoms, as in an electride, count as an atom's unless the density has a maximum there."], "values": {"mean_charges_e": {"Mg": 1.36, "Ga": -2.71}, "charges_of_unlike_sites_e": {"Mg1": 1.43, "Mg2": 1.28}, "mean_basin_volumes_Å3": {"Mg": 8.4, "Ga": 42.3}}, "structure": {"cell": {"a": 3.338, "b": 14.755, "c": 4.796}, "sites": [["Mg", "4c", 0, 0.0614, 0.25], ["Mg", "4c", 0, 0.7341, 0.25], ["Ga", "4c", 0, 0.3921, 0.25]], "relaxed_in": "r²SCAN", "starting_structure": "a calculated one from the Alexandria database"}, "ground_state": {"method": "r²SCAN", "program": "our DFT code", "energy_above_hull_meV_per_atom": 74, "magnetic_order": "none"}, "notes_on_the_results": {"notes": ["The remaining notes are on the crystal's structure and ground state.", "The crystal lies 74 meV per atom above another structure of this formula, a measured one (COD 1523635) in space group P-62c."]}, "run_times": {"this_property": ["Our DFT code, r²SCAN single point with Bader charges (6 atoms, 864 k-points): 22 s on 4 vCPUs (Intel Xeon)."]}}